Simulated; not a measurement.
{"material": "PtGa₂ on diamond(001)", "family": "contacts to diamond", "design": {"semiconductor": "diamond", "face": "(001)", "contact": "PtGa2", "termination": null}, "name": "PtGa₂ on diamond(001)", "semiconductor": "diamond", "semiconductor_face": "(001)", "contact": "PtGa2", "contact_structure": "fluorite type", "contact_space_group": "Fm-3m", "spin": "none, so any magnetic order is left out", "terminating_element": null, "segregated_element": null, "method": "Periodic cells of alternating semiconductor and contact, each with two interfaces and its own orientation of the contact, which takes the strain. The learned potential PET-MAD chose each cell's endings and arrangement. Our DFT code then relaxed all but the semiconductor's middle in r²SCAN (PAW, 480 eV). A barrier joins r²SCAN's Fermi level to the bulk's HSE06 band edges through the electrostatic potential in that middle, with spin–orbit coupling in the valence edge. It and the interface energy are means of the cell's two interfaces. The interface energy is against the bulk semiconductor and the strained contact, whose strain energy is the learned potential's, at the chemical potentials given, which are in the middle of any range that is left free, and against the pure element for any added atoms. That with no reservoir has each cell at the potentials that favour it least, of those that the two crystals allow. A relaxation has settled once its forces are under 0.12 eV/Å and the next step promises under 0.03 eV, or once they are under 0.35 eV/Å and two steps have gained under 0.03 eV.", "check_against_measurements": {"summary": "This method failed its comparison with measurements on such contacts. Against published hole barriers of 38 contacts on bare or terminated diamond, it was 0.62 eV off (root mean square), and 0.31 eV too high on average. The difference between two contacts or terminations was 0.66 eV off, which ties with the 0.67 eV of predicting none. Compounds and interface energies are unchecked. That comparison came before terminated faces were made to keep their order, and a rerun of most of those cases was no better. The calculated gap is 5.30 eV, against a measured 5.47 (as quoted by Baumann and Nemanich, Journal of Applied Physics 83, 2072, 1998). So these values are this method's, and aren't known to be a real contact's.", "properties": {}}, "notes": ["with one cell, the barrier is that of the arrangement found, and another search could give a different one", "every interface is clean and at 0 K; the search lets the outer 3 to 4 Å of each crystal mix, which for a reactive metal can take up most or all of the contact, as that may be only 11 Å thick", "the search is short and can miss the lowest arrangement, and the barriers have no image lowering or band bending", "the k-mesh is shifted to leave out the zone's centre, so states at a band's very edge aren't sampled; a negative barrier means that the Fermi level lies in the band, and its size is rough", "VASP supplied the band edges' small steps from the k-mesh to the true extrema, and the spin–orbit shift"], "caution": "Some of these results are doubtful; see the notes after them.", "electron_barrier_eV": 4.75, "hole_barrier_eV": 0.54, "hse06_band_gap_eV": 5.3, "interface_energy_J_per_m2": 4.52, "interface_energy_with_no_reservoir_J_per_m2": 5.0, "values_are": "means over the cells", "cells_without_a_result": 0, "barrier_standard_error_eV": 0.14, "barrier_standard_error_is": "from the 0.14 eV by which such a contact's cells usually scatter", "chemical_potentials_against_the_elements_eV": {"C": 0.0, "Pt": -0.95, "Ga": -0.47}, "cells": [{"contact_face": "(100)", "contact_strains_percent": [-5.1, -5.1], "area_angstrom2": 31.7, "formula": "C100Ga20Pt8", "electron_barrier_eV": 4.75, "hole_barrier_eV": 0.54, "interface_energy_J_per_m2": 4.52, "k_mesh": [6, 6, 1], "largest_force_eV_per_angstrom": 0.321, "relaxation_settled": true, "thickest_mixed_layer_angstrom": 0.0, "contact_atoms": 28, "contact_atoms_over_3.6_angstrom_from_the_semiconductors": 20, "structure_from_the_learned_potential": {"lattice_angstrom": [[2.518, 5.035, 0.0], [-5.035, 2.518, 0.0], [0.242, -0.453, 33.577]], "species": ["Ga", "Ga", "Ga", "Ga", "Pt", "Pt", "Ga", "Ga", "Ga", "Ga", "C", "C", "C", "C", "C", "C", "C", "C", "C", "C", "C", "C", "C", "C", "C", "C", "C", "C", "C", "C", "C", "C", "C", "C", "C", "C", "C", "C", "C", "C", "C", "C", "C", "C", "C", "C", "C", "C", "C", "C", "C", "C", "C", "C", "C", "C", "C", "C", "C", "C", "C", "C", "C", "C", "C", "C", "C", "C", "C", "C", "C", "C", "C", "C", "C", "C", "C", "C", "C", "C", "C", "C", "C", "C", "C", "C", "C", "C", "C", "C", "C", "C", "C", "C", "C", "C", "C", "C", "C", "C", "C", "C", "C", "C", "C", "C", "C", "C", "C", "C", "Ga", "Ga", "Ga", "Ga", "Pt", "Pt", "Ga", "Ga", "Ga", "Ga", "Pt", "Pt", "Ga", "Ga", "Ga", "Ga", "Pt", "Pt"], "cartesian_positions_angstrom": [[0.508, 4.627, -13.226], [-0.728, 2.114, -13.097], [-2.022, 5.893, -13.11], [-3.262, 3.379, -12.964], [-2.603, 1.399, -11.544], [1.098, 2.845, -11.481], [1.208, 4.84, -9.993], [-1.107, 2.626, -10.004], [-1.318, 5.993, -9.454], [-3.778, 4.056, -9.396], [-3.8, 2.509, -8.078], [-1.268, 3.01, -7.973], [1.253, 4.53, -7.95], [-1.282, 4.622, -7.912], [1.264, 2.925, -7.877], [-2.544, 2.573, -7.203], [-2.517, 7.496, -7.187], [0.001, 4.933, -7.131], [-0.021, 2.616, -7.119], [-2.525, 5.036, -7.08], [-2.489, 1.245, -6.32], [-0.032, 1.268, -6.307], [-2.589, 3.787, -6.206], [-2.45, 6.286, -6.201], [-0.008, 3.778, -6.138], [-1.263, 1.248, -5.386], [-3.816, 3.787, -5.353], [-1.225, 6.3, -5.356], [-1.287, 3.776, -5.314], [1.279, 3.774, -5.312], [-1.269, 2.511, -4.459], [1.266, 5.029, -4.451], [-3.774, 2.525, -4.465], [-3.78, 5.037, -4.441], [-1.254, 5.042, -4.45], [0.0, 5.036, -3.561], [-2.518, 2.518, -3.561], [-2.518, 5.036, -3.561], [0.0, 0.0, -3.561], [0.0, 2.518, -3.561], [0.0, 6.294, -2.67], [-2.518, 3.777, -2.67], [-2.518, 6.294, -2.67], [0.0, 1.259, -2.67], [0.0, 3.777, -2.67], [1.259, 3.777, -1.78], [-1.259, 1.259, -1.78], [-1.259, 3.777, -1.78], [-1.259, 6.294, -1.78], [-3.777, 3.777, -1.78], [1.259, 5.036, -0.89], [-1.259, 2.518, -0.89], [-1.259, 5.036, -0.89], [-3.777, 2.518, -0.89], [1.259, 2.518, -0.89], [-2.518, 5.036, 0.0], [0.0, 0.0, 0.0], [0.0, 2.518, 0.0], [0.0, 5.036, 0.0], [-2.518, 2.518, 0.0], [-2.518, 6.294, 0.89], [0.0, 1.259, 0.89], [0.0, 3.777, 0.89], [-2.518, 1.259, 0.89], [-2.518, 3.777, 0.89], [-1.259, 3.777, 1.78], [-1.259, 6.294, 1.78], [-3.777, 3.777, 1.78], [1.259, 3.777, 1.78], [-1.259, 1.259, 1.78], [-1.259, 5.036, 2.67], [-3.777, 2.518, 2.67], [1.259, 2.518, 2.67], [1.259, 5.036, 2.67], [-1.259, 2.518, 2.67], [0.0, 2.518, 3.561], [0.0, 5.036, 3.561], [-2.518, 2.518, 3.561], [-2.518, 5.036, 3.561], [0.0, 0.0, 3.561], [-2.518, 3.775, 4.446], [-0.01, 1.26, 4.455], [-0.011, 6.294, 4.45], [0.001, 3.78, 4.45], [-2.52, 6.291, 4.448], [-3.781, 3.772, 5.327], [-1.256, 3.776, 5.331], [1.268, 3.787, 5.34], [-1.28, 1.25, 5.34], [-1.268, 6.291, 5.34], [-3.763, 5.036, 6.194], [-1.287, 2.513, 6.2], [-1.228, 5.036, 6.237], [-3.818, 2.511, 6.232], [1.254, 5.036, 6.276], [-0.0, 2.52, 7.023], [-2.599, 2.524, 7.084], [-2.461, 5.028, 7.09], [0.026, 5.022, 7.196], [2.484, 5.04, 7.204], [-2.52, 3.775, 7.965], [0.007, 3.675, 8.009], [-0.015, 1.362, 8.013], [-2.533, 1.314, 8.076], [-2.494, 6.236, 8.1], [-1.274, 3.363, 8.764], [-3.765, 4.189, 8.796], [-1.269, 1.758, 8.838], [1.257, 3.281, 8.854], [-1.24, 6.3, 8.976], [-1.275, 4.742, 10.285], [-3.741, 2.814, 10.333], [1.113, 3.668, 10.887], [-1.225, 1.457, 10.882], [-1.07, 3.446, 12.379], [-2.436, 7.429, 12.44], [-1.757, 5.438, 13.843], [-2.997, 2.925, 13.992], [0.745, 4.186, 14.005], [-0.493, 1.671, 14.137], [0.053, 6.024, 15.621], [-3.569, 4.869, 15.617], [-3.021, 2.928, 17.17], [0.754, 4.181, 17.286], [-0.499, 1.665, 17.172], [-1.756, 5.439, 17.32], [-1.198, 3.489, 18.858], [-2.336, 7.382, 18.852]]}, "structure_relaxed_in_r2scan": {"lattice_angstrom": [[2.518, 5.035, 0.0], [-5.035, 2.518, 0.0], [0.316, -0.364, 33.658]], "species": ["Ga", "Ga", "Ga", "Ga", "Pt", "Pt", "Ga", "Ga", "Ga", "Ga", "C", "C", "C", "C", "C", "C", "C", "C", "C", "C", "C", "C", "C", "C", "C", "C", "C", "C", "C", "C", "C", "C", "C", "C", "C", "C", "C", "C", "C", "C", "C", "C", "C", "C", "C", "C", "C", "C", "C", "C", "C", "C", "C", "C", "C", "C", "C", "C", "C", "C", "C", "C", "C", "C", "C", "C", "C", "C", "C", "C", "C", "C", "C", "C", "C", "C", "C", "C", "C", "C", "C", "C", "C", "C", "C", "C", "C", "C", "C", "C", "C", "C", "C", "C", "C", "C", "C", "C", "C", "C", "C", "C", "C", "C", "C", "C", "C", "C", "C", "C", "Ga", "Ga", "Ga", "Ga", "Pt", "Pt", "Ga", "Ga", "Ga", "Ga", "Pt", "Pt", "Ga", "Ga", "Ga", "Ga", "Pt", "Pt"], "cartesian_positions_angstrom": [[0.47, 4.581, -13.255], [-0.745, 2.07, -13.146], [-2.083, 5.852, -13.146], [-3.315, 3.319, -13.039], [-2.651, 1.361, -11.568], [1.069, 2.778, -11.514], [1.192, 4.77, -9.992], [-1.142, 2.54, -9.974], [-1.319, 5.976, -9.414], [-3.733, 4.089, -9.362], [-3.794, 2.509, -8.088], [-1.255, 2.983, -7.975], [1.263, 4.555, -7.944], [-1.269, 4.619, -7.925], [1.275, 2.943, -7.881], [-2.537, 2.561, -7.201], [-2.504, 7.506, -7.182], [0.008, 4.941, -7.123], [-0.007, 2.611, -7.114], [-2.514, 5.036, -7.076], [-2.5, 1.249, -6.308], [-0.025, 1.268, -6.3], [-2.58, 3.78, -6.211], [-2.451, 6.291, -6.202], [-0.001, 3.778, -6.142], [-1.263, 1.26, -5.388], [-3.805, 3.773, -5.35], [-1.23, 6.3, -5.346], [-1.277, 3.775, -5.318], [1.278, 3.775, -5.312], [-1.268, 2.512, -4.457], [1.268, 5.042, -4.458], [-3.776, 2.519, -4.452], [-3.779, 5.032, -4.445], [-1.257, 5.037, -4.447], [0.0, 5.036, -3.561], [-2.518, 2.518, -3.561], [-2.518, 5.036, -3.561], [0.0, 0.0, -3.561], [0.0, 2.518, -3.561], [0.0, 6.294, -2.67], [-2.518, 3.777, -2.67], [-2.518, 6.294, -2.67], [0.0, 1.259, -2.67], [0.0, 3.777, -2.67], [1.259, 3.777, -1.78], [-1.259, 1.259, -1.78], [-1.259, 3.777, -1.78], [-1.259, 6.294, -1.78], [-3.777, 3.777, -1.78], [1.259, 5.036, -0.89], [-1.259, 2.518, -0.89], [-1.259, 5.036, -0.89], [-3.777, 2.518, -0.89], [1.259, 2.518, -0.89], [-2.518, 5.036, 0.0], [0.0, 0.0, 0.0], [0.0, 2.518, 0.0], [0.0, 5.036, 0.0], [-2.518, 2.518, 0.0], [-2.518, 6.294, 0.89], [0.0, 1.259, 0.89], [0.0, 3.777, 0.89], [-2.518, 1.259, 0.89], [-2.518, 3.777, 0.89], [-1.259, 3.777, 1.78], [-1.259, 6.294, 1.78], [-3.777, 3.777, 1.78], [1.259, 3.777, 1.78], [-1.259, 1.259, 1.78], [-1.259, 5.036, 2.67], [-3.777, 2.518, 2.67], [1.259, 2.518, 2.67], [1.259, 5.036, 2.67], [-1.259, 2.518, 2.67], [0.0, 2.518, 3.561], [0.0, 5.036, 3.561], [-2.518, 2.518, 3.561], [-2.518, 5.036, 3.561], [0.0, 0.0, 3.561], [-2.519, 3.776, 4.446], [-0.007, 1.256, 4.449], [0.003, 6.293, 4.453], [-0.002, 3.781, 4.449], [-2.511, 6.295, 4.45], [-3.782, 3.776, 5.333], [-1.26, 3.781, 5.334], [1.268, 3.782, 5.338], [-1.266, 1.252, 5.352], [-1.257, 6.289, 5.343], [-3.756, 5.039, 6.206], [-1.278, 2.521, 6.206], [-1.232, 5.036, 6.244], [-3.81, 2.511, 6.233], [1.265, 5.031, 6.277], [0.005, 2.514, 7.033], [-2.589, 2.523, 7.089], [-2.458, 5.028, 7.103], [0.027, 5.024, 7.189], [2.499, 5.05, 7.199], [-2.52, 3.773, 7.968], [0.012, 3.683, 8.006], [-0.012, 1.354, 8.02], [-2.534, 1.307, 8.071], [-2.499, 6.251, 8.084], [-1.271, 3.351, 8.768], [-3.765, 4.192, 8.811], [-1.269, 1.74, 8.834], [1.26, 3.308, 8.863], [-1.246, 6.303, 8.975], [-1.302, 4.722, 10.248], [-3.716, 2.835, 10.299], [1.142, 3.752, 10.859], [-1.192, 1.521, 10.879], [-1.069, 3.513, 12.4], [-2.383, 7.446, 12.454], [-1.719, 5.49, 13.927], [-2.951, 2.955, 14.034], [0.747, 4.219, 14.033], [-0.47, 1.708, 14.141], [0.114, 6.078, 15.647], [-3.548, 4.883, 15.61], [-2.986, 2.972, 17.226], [0.775, 4.204, 17.307], [-0.458, 1.721, 17.238], [-1.733, 5.472, 17.319], [-1.171, 3.561, 18.935], [-2.315, 7.4, 18.899]]}}], "notes_on_the_results": {"notes": ["at hole barriers under 0.59 eV the Fermi level is inside r²SCAN's own valence band, whose holes may hold the barrier up", "the search could add or remove atoms at the chemical potentials given, as if from a reservoir, and the interface energy includes what that gained; had the two crystals been their only source, with pure elements left over, the same cells would give 5.00 J/m², or less if those elements reacted in turn"]}, "run_times": ["structure search with the learned potential PET-MAD (128 atoms): 609 s on 16 vCPUs (Intel Xeon).", "r²SCAN relaxation in our DFT code (128 atoms): 157 s on 16 vCPUs (Intel Xeon).", "r²SCAN single point in our DFT code (128 atoms): 334 s on 16 vCPUs (AMD EPYC)."]}